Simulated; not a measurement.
{"formula": "YSc3Al8", "space_group": "R3m", "property": "relaxed structure and formation energy", "method": {"name": "r²SCAN", "program": "dft", "known_error": "On alloys and other crystals with few anions or none in our tests, it missed measured formation enthalpies by 0.05 eV per atom and volumes by 1.5% on average. Its competing phases and elements may have used any of our builds. Put on one zero, their energies agreed within 0.13 meV per atom in nine of ten, but about one magnetic run in fifty ended in another state."}, "notes": ["A learned potential took the relaxation's first steps, and DFT finished it. No distortion of lower symmetry was looked for, except any that an order of spins or orbitals brings, so the crystal may be unstable against one.", "The hull is built from a list of measured and predicted phases of these elements, in the same method. Most of those were relaxed by a learned potential and then loosely by DFT, which in a few left the potential's cell as it was.", "In our tests the cohesive energies of 22 transition metals missed by 0.4 eV per atom on average, and a compound carries its elements' errors in proportion.", "The states at the Fermi level are averaged over about 0.1 eV.", "A label such as Sc1 counts that element's sites, in the structure's order.", "The formation energy is relative to hcp Y (ferromagnetic in r²SCAN, unlike the real metal; the moments lower that metal by about 40 meV per Y atom), hcp Sc (ferromagnetic in r²SCAN, unlike the real metal; the moments lower that metal by about 40 meV per Sc atom) and fcc Al.", "Our list of phases has no other structure of this formula, so none was compared."], "structure": {"cell": {"a": 5.397, "c": 26.476}, "sites": [["Y", "3a", 0, 0, 0], ["Sc", "3a", 0, 0, 0.126], ["Sc", "3a", 0, 0, 0.5003], ["Sc", "3a", 0, 0, 0.6236], ["Al", "3a", 0, 0, 0.3123], ["Al", "3a", 0, 0, 0.8128], ["Al", "9b", 0.1663, 0.8337, 0.3973], ["Al", "9b", 0.1673, 0.8327, 0.8947]], "relaxed_in": "r²SCAN", "before_relaxation": {"source": "a calculated one from the Alexandria database", "space_group": "R3m", "cell": {"a": 5.408, "c": 26.62}, "sites": [["Y", "3a", 0, 0, 0], ["Sc", "3a", 0, 0, 0.1259], ["Sc", "3a", 0, 0, 0.5006], ["Sc", "3a", 0, 0, 0.6232], ["Al", "3a", 0, 0, 0.3122], ["Al", "3a", 0, 0, 0.8128], ["Al", "9b", 0.1663, 0.8337, 0.3972], ["Al", "9b", 0.1672, 0.8328, 0.8947]]}}, "values": {"formation_energy_eV_per_atom": -0.536, "energy_above_hull_meV_per_atom": 7, "cohesive_energy_eV_per_atom": 4.28, "band_gap_eV": 0.0, "states_at_fermi_level_per_eV_per_atom": 0.57, "unenhanced_sommerfeld_coefficient_mJ_per_K2_per_mol_of_atoms": 1.34, "density_g_per_cm3": 3.28, "volume_Å3_per_atom": 18.55, "magnetic_order": "none", "dimensions_of_bonding": 3, "is_polar": true, "nearest_neighbours_Å": {"Al–Al": 2.67, "Sc–Al": 3.11, "Y–Al": 3.17}, "neighbours": {"Y": "12 Al (3 at 3.17, 6 at 3.19 and 3 at 3.20 Å) and 4 Sc (3 at 3.32 and 1 at 3.34 Å)", "Sc1": "12 Al (3 at 3.11 and 9 at 3.16 Å), 3 Sc at 3.30 Å and 1 Y at 3.34 Å", "Sc2": "12 Al (3 at 3.14, 6 at 3.15 and 3 at 3.16 Å) and 4 Sc (1 at 3.26 and 3 at 3.30 Å)", "Sc3": "12 Al (6 at 3.16, 3 at 3.17 and 3 at 3.24 Å), 1 Sc at 3.26 Å and 3 Y at 3.32 Å", "Al1": "6 Al (3 at 2.72 and 3 at 2.74 Å), 3 Y at 3.17 Å and 3 Sc at 3.17 Å [icosahedron]", "Al2": "6 Al (3 at 2.67 and 3 at 2.68 Å) and 6 Sc at 3.16 Å [icosahedron]", "Al3": "6 Al at 2.68 to 2.74 Å, 4 Sc (1 at 3.14, 2 at 3.16 and 1 at 3.24 Å) and 2 Y at 3.19 Å [icosahedron]", "Al4": "6 Al at 2.67 to 2.72 Å, 5 Sc (1 at 3.11, 2 at 3.15 and 2 at 3.16 Å) and 1 Y at 3.20 Å [icosahedron]"}, "lowest_mixture_of_other_formulas": [{"formula": "ScAl2", "space_group": "Fd-3m", "share_of_atoms": 0.75, "formation_energy_eV_per_atom": -0.53, "structure_is_from": "the Materials Project"}, {"formula": "YAl2", "space_group": "Fd-3m", "share_of_atoms": 0.25, "formation_energy_eV_per_atom": -0.581, "structure_is_from": "the Materials Project"}], "energy_above_that_mixture_meV_per_atom": 7}, "notes_on_the_results": {"notes": ["The relaxed crystal is itself among the listed phases, one from Alexandria.", "No lower state came from starting with parallel or opposed spins."]}, "run_times": {"relaxation_and_ground_state": ["The learned potential PET-MAD, first guess at the structure, which DFT may not use (12 atoms): 13 s on 4 vCPUs (AMD EPYC).", "r²SCAN single point, 10 runs (12 atoms): from 10 s (200 k-points, light settings) to 23 s (196 k-points, spin-polarised, light settings) on 4 vCPUs (AMD EPYC), summing to 2.8 min.", "r²SCAN single point, 2 runs (24 atoms, spin-polarised, light settings): 15 s (98 k-points) and 23 s (100 k-points) on 16 vCPUs (AMD EPYC).", "r²SCAN relaxation (12 atoms, 196 k-points, 4 steps): 11 s on 16 vCPUs (AMD EPYC).", "r²SCAN single point with band energies (12 atoms, 242 k-points, bands at 98 k-points): 10 s on 16 vCPUs (AMD EPYC).", "Together these used 28 vCPU-minutes."]}}